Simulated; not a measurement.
{"formula": "SrHgRuO5", "space_group": "P6_3/m", "property": "band gap", "method": {"name": "HSE06, without phonons or spin–orbit coupling", "program": "dft", "known_error": "In our one test on a magnet of a 4d or 5d metal HSE06's gap was about 2 eV wider than the measured one, and in 44 magnetic insulators of 3d metals it missed by 0.7 eV on average."}, "notes": ["Whether the gap is direct is judged in the zone of the magnetic cell, which is twice as large as the crystal's primitive cell and folds its bands.", "Spin–orbit coupling, which is left out, may change this gap.", "An atomic sphere holds only a third to three quarters of a 4d or 5d ion's spin.", "The remaining notes are on the crystal's structure and ground state.", "The magnetic orders were compared without spin–orbit coupling, which is strong on Ru, and can change which is lowest.", "r²SCAN can choose the wrong magnetic order, or give one to a crystal that really has none."], "values": {"band_gap_eV": 2.43, "gap_type": "direct", "least_direct_gap_eV": 2.43, "band_gap_with_spin_orbit_eV": null, "sizes_of_the_largest_moments_within_atomic_spheres_μB": {"Ru": 0.89, "O": 0.15}}, "structure": {"cell": {"a": 10.044, "c": 8.001}, "sites": [["Sr", "2b", 0, 0, 0], ["Sr", "4f", "1/3", "2/3", 0.0159], ["Hg", "6h", 0.3237, 0.0121, 0.25], ["Ru", "6h", 0.0188, 0.666, 0.25], ["O", "6h", 0.1268, 0.5442, 0.25], ["O", "6h", 0.2009, 0.1241, 0.25], ["O", "6h", 0.506, 0.3439, 0.25], ["O", "12i", 0.1151, 0.751, 0.0619]], "relaxed_in": "r²SCAN", "starting_structure": "a calculated one from the Materials Cloud three-dimensional crystals database, as copied in the data set Massive Atomic Diversity"}, "ground_state": {"method": "r²SCAN", "program": "dft", "energy_above_hull_meV_per_atom": 0, "band_gap_eV": 1.05, "band_gap_with_spin_orbit_eV": 1.05, "magnetic_order": "antiferromagnetic"}, "notes_on_the_results": {"notes": ["HSE06 with spin–orbit coupling isn't set up here for magnets. The change that the coupling makes in r²SCAN would leave a gap of 2.43 eV, but what it does to this partly filled shell there needn't hold in HSE06."]}, "run_times": {"this_property": ["HSE06 single point with band energies (96 atoms, 4 k-points, bands at 2 k-points, spin-polarised): 4.0 min on 32 vCPUs (AMD EPYC)."]}}